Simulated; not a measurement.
{"formula": "NiC6N2H4Cl2", "space_group": "Pnma", "property": "a calculation that gave no result", "of": {"calculation": "magnetocrystalline anisotropy", "settings": {"functional": "r2SCAN", "self-consistent": false}}, "method": {"name": "magnetocrystalline anisotropy, for the crystal as relaxed in r²SCAN+rVV10", "program": "dft"}, "notes": ["The remaining notes are on the crystal's structure and ground state.", "Another structure of this formula may hold other molecules, as an isomer does, and then isn't a form of the same compound.", "Without a U, the gap in r²SCAN+rVV10 of a compound with moments on an open d shell can be several times too narrow.", "r²SCAN+rVV10 can choose the wrong magnetic order, or give one to a crystal that really has none."], "caution": "The crystal's structure or ground state is in some doubt; see the notes after the results.", "structure": {"cell": {"a": 15.461, "b": 3.511, "c": 14.072}, "sites": [["Ni", "4c", 0.0092, 0.25, 0.1108], ["C", "4c", 0.0753, 0.25, 0.3078], ["C", "4c", 0.1103, 0.25, 0.4772], ["C", "4c", 0.1371, 0.25, 0.3804], ["C", "4c", 0.183, 0.25, 0.1941], ["C", "4c", 0.225, 0.25, 0.3569], ["C", "4c", 0.2477, 0.25, 0.2618], ["N", "4c", 0.0899, 0.25, 0.5563], ["N", "4c", 0.0986, 0.25, 0.2165], ["H", "4c", 0.0067, 0.25, 0.3237], ["H", "4c", 0.1982, 0.25, 0.119], ["H", "4c", 0.2743, 0.25, 0.4117], ["H", "4c", 0.3147, 0.25, 0.24], ["Cl", "4c", 0.07, 0.25, 0.8188], ["Cl", "4c", 0.4127, 0.25, 0.5261]], "relaxed_in": "r²SCAN+rVV10", "starting_structure": "a measured one from the Crystallography Open Database"}, "ground_state": {"method": "r²SCAN+rVV10", "program": "dft", "energy_above_hull_meV_per_atom": 256, "magnetic_order": "antiferromagnetic", "kind_of_order_is_decided_in_this_method": false}, "notes_on_the_results": {"notes": ["The anisotropy is not settled, since the spins' response to spin–orbit coupling comes out unstable. An unstable response may be the method's fault, or the calculated collinear order may be no minimum.", "The remaining notes are on the crystal's structure and ground state.", "Another structure of this formula, in space group Amm2, lies 7 meV per atom below the crystal.", "The magnetic order is undecided, since the lowest states are too close to rank with confidence."]}, "run_times": {"this_calculation": ["r²SCAN single point with force-theorem magnetic anisotropy, stopped by an error, 3 runs (60 atoms, 24 k-points, spin-polarised): 3.1 to 6.0 min each on 16 vCPUs (AMD EPYC), summing to 12 min."]}}